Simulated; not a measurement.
{"formula": "Ti3NbN4", "space_group": "Pm-3m", "property": "vacancy", "of": {"defect": "Ti vacancy", "charge": 0}, "method": {"name": "r²SCAN supercell, relaxed in a fixed cell", "program": "dft", "known_error": "In 25 pure metals the vacancy's energy was 0.3 eV from the measured one on average and up to 1.1 eV off; no alloy or metallic compound was checked, and of magnetic compounds only two oxides, whose O vacancies were 0.3 and 0.9 eV too high."}, "notes": ["It is in a supercell of 72 atoms that repeats every 9.6 Å.", "In the compound the chemical potential of Ti is at most its element's, and wherever it is lower, the vacancy costs less by as much."], "structure": {"cell": {"a": 4.285}, "sites": [["Ti", "3c", 0, 0.5, 0.5], ["Nb", "1a", 0, 0, 0], ["N", "1b", 0.5, 0.5, 0.5], ["N", "3d", 0.5, 0, 0]], "relaxed_in": "r²SCAN", "starting_structure": "an ordered model of a disordered alloy, made by putting other elements into a structure from the Materials Project or the Crystallography Open Database and relaxing it with the learned potential PET-OMat"}, "values": {"formation_energy_with_its_atom_put_in_its_element_eV": 2.39, "the_same_with_no_atom_moved_eV": 3.16, "element_as": "ω-Ti (space group P6/mmm, lower in r²SCAN than its usual form)", "change_of_net_moment_muB": 0.0}, "ground_state": {"method": "r²SCAN", "program": "dft", "energy_above_hull_meV_per_atom": 61, "magnetic_order": "none"}, "notes_on_the_results": {"notes": ["Relaxing moves the nearest atoms: 6 N by 0.06 Å outwards on average.", "A learned potential (PET-OMat) gave DFT its first guess, and found no other low minimum by pushing the atoms around this vacancy."]}, "run_times": {"this_property": ["The learned potential PET-OMat, relaxations of a supercell with a vacancy (71 atoms, 1 defect position): 38 s on 16 vCPUs (AMD EPYC).", "r²SCAN relaxation in a fixed cell, 2 runs (3×3×3 k-mesh, 5 steps): 39 s (72 atoms) and 45 s (71 atoms) on 16 vCPUs (AMD EPYC).", "r²SCAN single point, 5 runs: from 23 s (8 atoms, 1,944 k-points) to 3.2 min (71 atoms, 6×6×6 k-mesh) on 16 vCPUs (AMD EPYC), summing to 6.2 min.", "r²SCAN single point (8 atoms, 243 k-points): 12 s on 4 vCPUs (AMD EPYC).", "Together these used 2.2 vCPU-hours.", "Its runs, timed or not, include those on the perfect crystal, but not any shared ones behind its element's energy."]}}